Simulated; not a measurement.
{"title": "Later ligand exchange, on α-cristobalite SiO₂(101) with 4.9 single silanols per nm²: first AlMe₂(OiPr) monomer binds at O–H and loses Me as CH₄; and in this step the grafted group loses Me as CH₄ to another O–H", "sort": "later ligand exchange", "process": "Steps of this sort occur in a precursor's half-cycle of atomic layer deposition. These molecules and this surface are one of many combinations that were calculated for comparison, and need not be a working process.", "equation": "O–H* + O–AlMe(OiPr)* → (O)₂Al(OiPr)* + CH₄", "notation": "A star marks what is bound to the surface. The atoms before a grafted atom count the surface's hydrogens that its ligands have taken, and it may be bonded to more. Me is methyl and OiPr is isopropoxo.", "surface": "α-cristobalite SiO₂(101) with 4.9 single silanols per nm², carrying the product of O–H* + AlMe₂(OiPr) → O–AlMe(OiPr)* + CH₄. Its Al atom is bonded to one O and one OH of the face's own", "molecules": ["AlMe₂(OiPr), isopropoxodimethylaluminium (DMAI)", "CH₄, methane"], "series": [{"series": "on several surfaces: first AlMe₂(OiPr) monomer binds at X–H and loses Me as CH₄; and in this step the grafted group loses Me as CH₄ to another X–H", "what_changes": "the surface", "here": "α-cristobalite SiO₂(101) with 4.9 single silanols per nm²"}, {"series": "on α-cristobalite SiO₂(101) with 4.9 single silanols per nm²: first a precursor of Al binds at O–H and loses Me as CH₄; and in this step the grafted group loses Me as CH₄ to another O–H", "what_changes": "the rest of the precursor", "here": "AlMe₂(OiPr) monomer"}, {"series": "on α-cristobalite SiO₂(101) with 4.9 single silanols per nm²: AlMe₂(OiPr) monomer loses one Me after another, the first as it arrives from the gas", "what_changes": "the number of ligands already lost", "here": 1}], "method": {"slab": "The slab was cut from the bulk crystal, with two sheets of tetrahedra. Its lowest layers are held at the bulk's places, and their cut bonds are capped with H. Its top was annealed with the learned potential PET-MAD-S 1.6, and r²SCAN+rVV10 then chose among several forms. The cell has r²SCAN+rVV10's own lattice constants. For this record DFT relaxed all but the 40 held atoms of the slab's 127 (AlSi₃₂C₄H₂₅O₆₅), in a periodic cell of 12.86 by 12.86 Å at 99° (1.63 nm²) that is 25 Å high. Any DFT that went into making the slab beforehand, as for its lattice constants, was done in our DFT code, another plane-wave PAW code.", "dft": "Plane-wave PAW DFT in VASP 6.6.1, with a cutoff of 500 eV, the Γ point alone, Gaussian smearing of 0.01 eV and a dipole correction. Each gas is one molecule in a box, at the same cutoff. The PAW datasets are VASP's Al, C_GW_new, H_GW, O_GW_new and Si, whose projectors are applied in real space on slabs. Structures were converged on r²SCAN+rVV10's own forces, to 0.03 eV/Å unless a doubt says otherwise, by our optimiser, in which a learned potential only chooses the next point. Each energy is then a single point from a fresh start, with its total moment held at a whole number. Where a closed shell on a slab had orbitals that polarise easily, or a narrow gap, a start with opposed moments was tried too, and a triplet if that won, if the gap was narrow or, in r²SCAN+rVV10, if one atom had filled and empty levels close together. A molecule with a small gap was tried at other total moments. Other methods began from r²SCAN+rVV10's moments, and on a slab kept an open shell's total. The lowest state is given, and that search can miss a lower one. The values in HSE06-D3(BJ), rev-vdW-DF2 and RPBE are such single points on r²SCAN+rVV10's structures, and not those methods' own minima or saddles. RPBE has no dispersion term, so can put a state that dispersion binds, as it does a large adsorbed molecule, far too high. Short launches in RPBE start each run, seed its spins, and print the charges of r²SCAN+rVV10's orbitals, which they then hold still. Their energies and forces, of which VASP can warn, aren't used.", "search": "Paths were searched with the potential PET-MAD (PET-MAD-S 1.6, learned from r²SCAN without spin), with D3(BJ) added. From 4 choices of reacting atoms it relaxed 200 poses with the bonds half made, tried to climb from 32 of them to saddles, and drove the bonds from 20 other starts, and found 34 paths, repeats included. The choices were of these sorts: at an OH bonded to one Al and one Si, with that group's own hydrogen; at an OH bonded to one Si, with that group's own hydrogen; at an OH bonded to one Al and one Si, with the proton of a neighbour, an OH bonded to one Si. A second learned potential made 172 further searches for saddles. The path that is given began as the second potential's proposal. 7 of the lowest paths were then tried in DFT. The record gives one that runs downhill from the gas if there is one, and otherwise the lowest, preferring those without side reactions. Each saddle has a negative curvature in DFT, and was followed down on both sides. A lower path, or another reaction altogether, may exist.", "clusters": "A value “on a cluster” is the slab's in HSE06-D3(BJ), plus the named method's less HSE06-D3(BJ)'s on CH13AlO6Si3, which is cut from each structure around the reacting atoms, with H on its 8 cut bonds. A gas is its own cluster. Those runs are PySCF's, all-electron and scalar-relativistic (X2C), with density fitting and no counterpoise correction. The functionals are in x2c-TZVPPall with added diffuse functions, and the VV10 and rVV10 terms are evaluated on densities that were converged without them. CCSD(T) is on restricted Hartree–Fock orbitals in x2c-TZVPPall, with a frozen core, and without the empty natural orbitals that MP2 and HSE06 hardly fill. MP2 adds those orbitals and the step to x2c-QZVPPall with diffuse functions, without extrapolating. Whatever the cluster leaves out, such as most of a molecule's binding by dispersion, stays the hybrid's. As a test of the cut, the change from r²SCAN+rVV10 to HSE06-D3(BJ) in the barrier differs by 0.03 eV between cluster and slab, or 3% of that value. In six other cases, ωB97M-V's values on a cluster lay a mean 0.07 eV (6%) from its values on the whole slab in our DFT code, mostly binding more, and 0.19 eV (25%) for one adsorption.", "zero_point_terms": "They are harmonic, from the vibrations of 12 atoms at and around the reacting bonds, with all the others held. Each is for r²SCAN+rVV10's own states, and needn't suit a method whose value is between others. DFT's are from central differences of 0.03 Å, which soften the turning of an X–H, so that a free H₂'s or HF's reads up to about 200i cm⁻¹. "}, "known_errors": ["This sort of step missed our check against measurements. Against 4 measured apparent activation energies, of silanes with silica's OH and of water with Al–CH₃, with zero-point terms added, r²SCAN+rVV10 was off by 0.27 eV on average (31% of their mean size), and too low in 2. On the same structures the error was 0.26 eV (30%) in HSE06-D3(BJ), 0.28 eV (33%) in rev-vdW-DF2, 0.48 eV (56%) in RPBE. Of 5 differences over 0.3 eV between those cases, r²SCAN+rVV10 had the right sign in 3, and was off by 0.45 eV (55%) on average. One reference was measured in supercritical CO₂, and one is our slope through two measured rates. No barrier of a metal precursor, or on a nitride, was checked. As a rough test of energies, one molecule's ligand exchanges in r²SCAN+rVV10 released this share of a whole cycle's measured heat, which includes the film's condensation: 72% for Al₂O₃. These checks, and any counts of repeated searches, are from calculations in our DFT code, another code. On our DFT code's structures for 81 cases, VASP's barriers and energies differed from that code's by a mean 0.016 eV in r²SCAN+rVV10 (1.4% of their mean size), by 0.009 eV or less in HSE06-D3(BJ) and RPBE (under 1%), and by 0.031 eV in rev-vdW-DF2 (3%). In the 38 quickest of 64 cases that were repeated whole, r²SCAN+rVV10's values differed by a median 0.013 eV (1%). But three of those searches ended with another path or site, and had values up to fourfold, or 1.5 eV, apart.", "In 97 random steps of this kind, searched with one potential, a second search with twice the tries found a path more than 0.1 eV lower, or one with no barrier, in 16, where barriers averaged 0.9 eV. Three slower ones hadn't ended, and neither search can find a mechanism that wasn't among its routes.", "In our DFT code, a finer k-mesh moved barriers and reaction energies by under 0.01 eV on average (under 1%), and by 0.17 eV at most.", "Energies are electronic ones, extrapolated to no smearing, with no zero-point, thermal or entropy terms and no spin–orbit coupling. They hold for this slab and coverage, and the slab's size wasn't varied for this case."], "reacting_bonds": {"site_and_mechanism": "at an OH bonded to one Si, with that group's own hydrogen", "bonds_to_form": ["H109–C113", "Al112–O106"], "bonds_to_break": ["O106–H109", "Al112–C113"]}, "outcome": "One saddle was found on the path.", "values": [{"quantity": "barrier", "definition": "The energy of the saddle less that of the surface before the step. The path itself starts 0.10 eV above the latter, and no barrier between those two was calculated.", "eV": {"r²SCAN+rVV10": 0.8, "CCSD(T) on a cluster": 0.97, "HSE06-D3(BJ)": 0.84, "rev-vdW-DF2": 0.82, "RPBE": 0.79, "ωB97M-V on a cluster": 0.92}, "agreement": "The slab's 3 methods with dispersion span 0.04 eV, or 5% of r²SCAN+rVV10's value.", "zero_point_term_to_add_eV": {"r²SCAN+rVV10": -0.11}}, {"quantity": "reverse barrier", "definition": "The energy of the saddle less that of the path's end.", "eV": {"r²SCAN+rVV10": 1.49, "CCSD(T) on a cluster": 1.71, "HSE06-D3(BJ)": 1.48, "rev-vdW-DF2": 1.48, "RPBE": 1.55, "ωB97M-V on a cluster": 1.64}, "agreement": "The slab's 3 methods with dispersion span 0.01 eV, or 1% of r²SCAN+rVV10's value.", "zero_point_term_to_add_eV": {"r²SCAN+rVV10": -0.1}}, {"quantity": "reaction energy", "definition": "The energy of the products apart less that of the surface before the step. It's negative where the step releases energy. The surface after was relaxed from this path's end, and may not be in its lowest form.", "eV": {"r²SCAN+rVV10": -0.54, "CCSD(T) on a cluster": -0.59, "HSE06-D3(BJ)": -0.48, "rev-vdW-DF2": -0.51, "RPBE": -0.82, "ωB97M-V on a cluster": -0.55}, "agreement": "The slab's 3 methods with dispersion agree on the sign, and span 0.06 eV, or 11% of r²SCAN+rVV10's value. RPBE, without dispersion, has the same sign as r²SCAN+rVV10.", "zero_point_term_to_add_eV": {"r²SCAN+rVV10": -0.03}}, {"quantity": "reaction energy before anything leaves", "definition": "The energy of the path's end less that of the surface before the step.", "eV": {"r²SCAN+rVV10": -0.7, "CCSD(T) on a cluster": -0.75, "HSE06-D3(BJ)": -0.65, "rev-vdW-DF2": -0.66, "RPBE": -0.76, "ωB97M-V on a cluster": -0.71}, "agreement": "The slab's 3 methods with dispersion agree on the sign, and span 0.05 eV, or 7% of r²SCAN+rVV10's value. RPBE, without dispersion, has the same sign as r²SCAN+rVV10.", "zero_point_term_to_add_eV": {"r²SCAN+rVV10": -0.01}}, {"quantity": "desorption energy of what leaves", "definition": "The energy of the products apart less that of the path's end. It includes the surface's relaxation afterwards, and no barrier to it was searched for.", "eV": {"r²SCAN+rVV10": 0.16, "CCSD(T) on a cluster": 0.16, "HSE06-D3(BJ)": 0.17, "rev-vdW-DF2": 0.14, "RPBE": -0.06, "ωB97M-V on a cluster": 0.17}, "agreement": "The slab's 3 methods with dispersion agree on the sign, and span 0.03 eV, or 19% of r²SCAN+rVV10's value. RPBE, without dispersion, has the opposite sign to r²SCAN+rVV10.", "zero_point_term_to_add_eV": {"r²SCAN+rVV10": -0.01}}], "rate_constants": {"about": "log₁₀ of rates in s⁻¹ over one saddle at one site, by harmonic transition-state theory. Each takes its method's energies, and r²SCAN+rVV10's quantum vibrations of the atoms that the zero-point terms cover, with those under 50 cm⁻¹ raised to that. The spread is that of the methods with dispersion. It isn't the whole error, since tunnelling, other paths, anharmonic motion and the other atoms' entropy are left out. None is given where a barrier is too low for the theory, or from a molecule that the method binds by under 3kT. They haven't been checked against measurements, and aren't rates of growth or etching.", "tables": [{"of": "From the surface before the step over the saddle.", "rates": [{"celsius": 100, "log10_per_second": {"r²SCAN+rVV10": 3.1, "CCSD(T) on a cluster": 0.9, "HSE06-D3(BJ)": 2.6, "rev-vdW-DF2": 2.8, "RPBE": 3.3, "ωB97M-V on a cluster": 1.4}, "spread_in_decades": 2.2}, {"celsius": 200, "log10_per_second": {"r²SCAN+rVV10": 5.1, "CCSD(T) on a cluster": 3.4, "HSE06-D3(BJ)": 4.7, "rev-vdW-DF2": 4.9, "RPBE": 5.2, "ωB97M-V on a cluster": 3.8}, "spread_in_decades": 1.7}, {"celsius": 300, "log10_per_second": {"r²SCAN+rVV10": 6.4, "CCSD(T) on a cluster": 5.0, "HSE06-D3(BJ)": 6.1, "rev-vdW-DF2": 6.2, "RPBE": 6.5, "ωB97M-V on a cluster": 5.3}, "spread_in_decades": 1.4}, {"celsius": 400, "log10_per_second": {"r²SCAN+rVV10": 7.4, "CCSD(T) on a cluster": 6.1, "HSE06-D3(BJ)": 7.1, "rev-vdW-DF2": 7.2, "RPBE": 7.4, "ωB97M-V on a cluster": 6.4}, "spread_in_decades": 1.3}]}, {"of": "Backwards from the path's end over the saddle. The molecule can desorb instead, so this doesn't rank gases by how readily they react.", "rates": [{"celsius": 100, "log10_per_second": {"r²SCAN+rVV10": -8.3, "CCSD(T) on a cluster": -11.2, "HSE06-D3(BJ)": -8.1, "rev-vdW-DF2": -8.1, "RPBE": null, "ωB97M-V on a cluster": -10.2}, "spread_in_decades": 3.1}, {"celsius": 200, "log10_per_second": {"r²SCAN+rVV10": -4.4, "CCSD(T) on a cluster": -6.7, "HSE06-D3(BJ)": -4.3, "rev-vdW-DF2": -4.3, "RPBE": null, "ωB97M-V on a cluster": -5.9}, "spread_in_decades": 2.4}, {"celsius": 300, "log10_per_second": {"r²SCAN+rVV10": null, "CCSD(T) on a cluster": null, "HSE06-D3(BJ)": -1.7, "rev-vdW-DF2": null, "RPBE": null, "ωB97M-V on a cluster": -3.1}}]}]}, "notes": ["A separate search over sites and conformers found no product of this equation alone that lies more than 0.05 eV below this path's.", "HSE06-D3(BJ)'s exact exchange is on VASP's coarser grid (PRECFOCK = Fast). "], "states": {"about": "All of these are r²SCAN+rVV10's, unless a key names another method. An atom's number is its place in the cell, and a bonded neighbour is any atom within about 1.3 times the sum of the covalent radii, which at a saddle can be a mere contact. Energies count from the surface before the step, with any arriving gas far away. An imaginary wavenumber is from DFT's curvature along a direction that the optimiser's model gave, so its size is roughly a lower limit. Stiff vibrations are the harmonic ones above 1300 cm⁻¹, of the atoms around the reacting bonds alone. A slab's gap and edges are those of the whole thin slab at its k-points, surface states and underside included, so they aren't the material's own. Where a molecule has no bound empty level, its LUMO is a state of its box. The dipole is the whole cell's, and is positive where its positive end is on top. Bader's charges are from VASP's smooth valence density, in basins that critic2 found, and in tests lay up to 0.23 e from those of our DFT code (about 6% of Si's, and 10% of H's). ", "in_order": [{"state": "the surface before the step", "is": "a minimum", "energy_eV": 0.0, "lengths_Å": {"H109–C113": 4.53, "Al112–O106": 3.79, "O106–H109": 1.01, "Al112–C113": 1.94}, "stiff_vibrations_per_cm": [1441, 1446, 2860, 3002, 3075, 3083, 3616], "bonded_neighbours_Å": {"O106": "H109 1.01, Si82 1.61", "H109": "O106 1.01", "Al112": "O98 1.73, O120 1.74, O105 1.98, C113 1.94", "C113": "H114 1.10, H115 1.10, H116 1.10, Al112 1.94"}, "bader_charges_e": {"O106": -1.52, "H109": 0.7, "Al112": 2.42, "C113": -0.66}, "gap_eV": {"r²SCAN+rVV10": 5.28, "HSE06-D3(BJ)": 6.22}, "band_edges_from_the_vacuum_eV": {"r²SCAN+rVV10": {"highest_filled": -6.75, "lowest_empty": -1.47}, "HSE06-D3(BJ)": {"highest_filled": -7.5, "lowest_empty": -1.28}}, "dipole_e_Å": 0.03}, {"state": "the path's start", "is": "a minimum", "energy_eV": 0.1, "lengths_Å": {"H109–C113": 2.73, "Al112–O106": 1.99, "O106–H109": 0.98, "Al112–C113": 1.94}, "other_bonds_since_the_reactants": "O105–Al112 parted"}, {"state": "the saddle", "is": "a saddle", "energy_eV": 0.8, "lengths_Å": {"H109–C113": 1.52, "Al112–O106": 1.85, "O106–H109": 1.17, "Al112–C113": 2.05}, "angles_deg": {"O106–H109–C113": 148, "Al112–C113–H109": 59, "H109–O106–Al112": 70, "C113–Al112–O106": 83}, "imaginary_wavenumber_per_cm": 1156, "stiff_vibrations_per_cm": [1421, 1430, 1871, 3005, 3064, 3106, 3123], "bonded_neighbours_Å": {"O106": "H109 1.17, Si82 1.65, Al112 1.85", "H109": "O106 1.17, Al112 1.82", "Al112": "O98 1.71, O120 1.72, O106 1.85, H109 1.82, C113 2.05", "C113": "H114 1.09, H115 1.10, H116 1.10, Al112 2.05"}, "bader_charges_e": {"O106": -1.54, "H109": 0.53, "Al112": 2.45, "C113": -0.67}, "gap_eV": {"r²SCAN+rVV10": 5.75, "HSE06-D3(BJ)": 6.61}, "dipole_e_Å": 0.39, "other_bonds_since_the_reactants": "O105–Al112 parted"}, {"state": "the path's end", "is": "a minimum", "energy_eV": -0.7, "lengths_Å": {"H109–C113": 1.09, "Al112–O106": 1.72, "O106–H109": 2.67, "Al112–C113": 3.32}, "bonded_neighbours_Å": {"O106": "Si82 1.60, Al112 1.72", "H109": "C113 1.09", "Al112": "O120 1.72, O98 1.72, O106 1.72, O78 2.07", "C113": "H115 1.09, H116 1.09, H109 1.09, H114 1.09"}, "bader_charges_e": {"O106": -1.62, "H109": 0.01, "Al112": 2.48, "C113": 0.03}, "gap_eV": {"r²SCAN+rVV10": 5.78, "HSE06-D3(BJ)": 6.78}, "dipole_e_Å": 0.05, "other_bonds_since_the_reactants": "O78–Al112 formed, and O105–Al112 parted"}, {"state": "the surface after the step", "is": "a minimum", "lengths_Å": {"Al112–O106": 1.72}, "stiff_vibrations_per_cm": [3079], "bonded_neighbours_Å": {"O106": "Si82 1.60, Al112 1.72", "Al112": "O120 1.71, O98 1.72, O106 1.72, O78 2.04"}, "bader_charges_e": {"O106": -1.62, "Al112": 2.48}, "gap_eV": {"r²SCAN+rVV10": 5.79, "HSE06-D3(BJ)": 6.78}, "band_edges_from_the_vacuum_eV": {"r²SCAN+rVV10": {"highest_filled": -7.15, "lowest_empty": -1.36}, "HSE06-D3(BJ)": {"highest_filled": -7.97, "lowest_empty": -1.19}}, "dipole_e_Å": 0.05, "other_bonds_since_the_reactants": "O78–Al112 formed, and O105–Al112 parted"}, {"state": "the leaving gas", "is": "a molecule of CH₄", "lengths_Å": {"H109–C113": 1.09}, "bonded_neighbours_Å": {"H109": "C113 1.09", "C113": "H116 1.09, H114 1.09, H109 1.09, H115 1.09"}, "bader_charges_e": {"H109": 0.01, "C113": 0.01}, "homo_lumo_gap_eV": {"r²SCAN+rVV10": 9.67, "HSE06-D3(BJ)": 10.15}}]}, "structures": {"about": "Positions in Å of the reacting groups and the atoms that hold them, with the vacuum along +z. The slab is periodic in its plane, so two bonded atoms may be printed a cell apart. The minima and saddles are r²SCAN+rVV10's.", "the path's start": "O78 5.78 0.39 12.38; Si82 3.35 2.64 12.67; O98 3.35 -1.19 13.72; O106 2.97 1.80 14.09; H109 2.01 1.92 14.28; Al112 3.40 0.05 14.93; C113 1.99 0.04 16.26; H114 2.04 0.88 16.95; H115 2.04 -0.87 16.88; H116 0.99 0.05 15.82; O120 5.05 0.26 15.40", "the saddle": "O78 5.75 0.33 12.43; Si82 3.40 2.64 12.72; O98 3.37 -1.24 13.74; O106 3.31 1.78 14.12; H109 2.47 1.49 14.89; Al112 3.61 0.08 14.79; C113 1.98 0.51 15.94; H114 2.34 0.63 16.97; H115 1.50 -0.48 15.84; H116 1.13 1.19 15.82; O120 5.11 -0.03 15.63", "the path's end": "O78 5.52 0.24 12.57; Si82 3.39 2.67 12.73; O98 3.45 -1.21 13.73; O106 3.46 1.74 14.02; H109 1.75 0.85 15.87; Al112 4.26 0.22 14.21; C113 1.87 -0.03 16.51; H114 2.90 -0.09 16.88; H115 1.64 -0.93 15.94; H116 1.19 0.06 17.36; O120 5.36 0.11 15.51"}, "run_times": ["search for the lowest product with the learned potential PET-MAD and D3(BJ), 2 runs (127 to 132 atoms): 587 to 1,055 s each on 16 vCPUs (AMD EPYC).", "first guesses at the step's saddles with the learned potential PET-MAD and D3(BJ), 2 runs (127 to 132 atoms): 362 to 555 s each on 16 vCPUs (AMD EPYC, Intel Xeon).", "relaxations with a learned potential, and not DFT, 2 runs (122 to 127 atoms): 12 to 62 s each on one shared H100.", "checks of the proposed structures with the learned potential PET-MAD and D3(BJ), 3 runs (127 to 132 atoms): 58 to 131 s each on 8 vCPUs (AMD EPYC, Intel Xeon).", "search for the step's paths with the learned potential PET-MAD and D3(BJ) (127 atoms): 2,807 s on 16 vCPUs (Intel Xeon).", "searches for saddles and their ends with a learned potential, and not DFT, 3 runs (127 atoms): 40 to 318 s each on one shared H100.", "single points of a molecule or a capped cluster in HSE06-D3(BJ), ωB97M-V, r²SCAN+rVV10, in a triple-zeta basis, in PySCF, 3 runs (24 atoms): 171 to 179 s each on 16 vCPUs (AMD EPYC, Intel Xeon).", "CCSD(T) of a molecule or a capped cluster in a triple-zeta basis, with MP2 in a quadruple-zeta one, in PySCF, 4 runs (19 to 24 atoms): 1,012 to 2,371 s each on 16 vCPUs (AMD EPYC, Intel Xeon).", "single points of a molecule or a capped cluster in HSE06-D3(BJ), ωB97M-V, r²SCAN+rVV10, in a triple-zeta basis, in PySCF, 2 runs (5 to 19 atoms): 11 to 168 s each on 8 vCPUs (AMD EPYC, Intel Xeon).", "CCSD(T) of a molecule or a capped cluster in a triple-zeta basis, with MP2 in a quadruple-zeta one, in PySCF (5 atoms): 7 s on 8 vCPUs (AMD EPYC)."]}